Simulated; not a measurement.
{"material": "K₀.₅Ag₀.₅SbO₃/YGaO₃ on SrTiO₃(001)", "family": "junctions of perovskite oxides", "design": {"substrate": "SrTiO3", "face": "001", "first": "K0.5Ag0.5SbO3", "second": "YGaO3"}, "method": "PAW at 520 eV. Each layer is relaxed in r²SCAN as a strained bulk crystal. Its band edges are those of a dielectric-dependent hybrid, which is PBE0 with its share of exact exchange set once to the inverse of the layer's electronic permittivity in r²SCAN. r²SCAN adds the shifts from a finer k-mesh and from spin–orbit coupling. The potentials at the atoms of an r²SCAN superlattice line up the two layers, whose middles are held while the interfaces relax, and the barriers are the mean of its two interfaces'.", "check_against_measurements": {"summary": "The barrier for holes was compared with five measured junctions (Schafranek et al., 2011; Treske et al., 2015; Baniecki et al., 2017; Kim et al., 2019; Hoffmann et al., 2026), which are too few for a verdict. Two of the five are photoemission values that their authors think 0.3 and 0.4 eV too small, and two more junctions were left out since laboratories disagree. Its mean error was 0.58 eV in a value, more than the measured values' mean size of 0.34 eV, and 0.43 eV in a change between two junctions, which beats predicting no change (0.73 eV) only through one of the five. Two barriers calculated as 1.1 eV were measured as 0.16 and 0.30 eV, and one calculated as −0.54 eV as 0.15 eV. HSE06, which hadn't been chosen beforehand, did better on the same five, with 0.37 eV in a value and 0.16 eV in a change. The barrier for electrons did worse than predicting no change, with a mean error of 1.2 eV on six junctions, whose values were derived from valence offsets and gaps, or from tunnelling fits that their authors call underestimates (Kim et al., 2017 and 2019; Cho et al., 2021). Alloys and the gaps are unchecked.", "properties": {"barrier for holes": {"bar": "missed, with too few cases, an error in a change of 0.43 eV, against a bar of 0.35 and 0.73 for predicting no change, and an error in a value of 0.58 eV, against a bar of 0.17", "least_change_taken_as_resolved": "0.75 eV"}}, "failed": {"barrier for electrons": "an error in a change of 0.83 eV, against a bar of 0.13 and 0.27 for predicting no change"}}, "no_result": "The superlattice has next to no gap in r²SCAN, so electrons cross between its layers, and its potential doesn't give the offsets.", "run_times": ["r²SCAN relaxation of a strained layer in the DFT code, 4 runs (20 atoms): 27 to 49 s each on 16 vCPUs (AMD EPYC, Intel Xeon).", "r²SCAN bands and permittivity of a strained layer in the DFT code, 2 runs (20 atoms): 62 to 135 s each on 16 vCPUs (AMD EPYC, Intel Xeon).", "r²SCAN relaxation of the superlattice (120 atoms): 282 s on 16 vCPUs (Intel Xeon)."]}